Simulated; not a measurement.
{"formula": "ZrNbAlC", "space_group": "P6_3mc", "property": "Bader charges", "method": {"name": "r²SCAN, with Bader's analysis of the density", "program": "our DFT code", "known_error": "In our tests on over 100 crystals, our DFT code's and VASP's mean charges of an element differed by 0.01 e in the median, and by about 0.3 e at most, in perchlorates, where our DFT code's match a calculation with all the electrons."}, "notes": ["A Bader charge is not an oxidation state: in a salt it's usually smaller, and in an alloy it also counts how the atoms share the space.", "Our own script averages the atoms' charges, and gives any maximum of the density on a bond between two like atoms of a non-metal or metalloid to those atoms.", "Electrons between the atoms, as in an electride, count as an atom's unless the density has a maximum there."], "structure": {"cell": {"a": 3.196, "c": 14.298}, "sites": [["Zr", "2b", "1/3", "2/3", 0], ["Nb", "2b", "1/3", "2/3", 0.3226], ["Al", "2b", "1/3", "2/3", 0.667], ["C", "2a", 0, 0, 0.4062]], "relaxed_in": "r²SCAN", "starting_structure": "a calculated one from the Open Quantum Materials Database"}, "values": {"mean_charges_e": {"Zr": 1.49, "Nb": 1.1, "Al": -0.6, "C": -1.99}, "mean_basin_volumes_Å3": {"Zr": 14.1, "Nb": 15.2, "Al": 21.4, "C": 12.5}}, "ground_state": {"method": "r²SCAN", "program": "our DFT code", "energy_above_hull_meV_per_atom": 47, "magnetic_order": "none"}, "run_times": {"this_property": ["Our DFT code, r²SCAN single point with Bader charges (8 atoms, 1,024 k-points): 31 s on 4 vCPUs (AMD EPYC)."]}}